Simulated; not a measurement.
{"formula": "ZnPdPt2O6", "space_group": "Cmmm", "property": "band gap under pressure", "method": {"name": "r²SCAN, from cells of slightly less and more volume with the shape and atoms relaxed, at 0 K", "program": "dft", "known_error": "In our tests of r²SCAN on nine mostly stiff crystals without moments, the gap's dE/d ln V was on average 1.0 eV from the measured one and its dE/dP 7 meV per GPa, though a soft crystal's error per GPa can be many times that."}, "notes": ["The slopes leave out spin–orbit coupling, which can change them.", "The remaining notes are on the crystal's structure and ground state.", "The gap of an oxide of Zn, Cd, In or tetravalent Sn in r²SCAN is often half the real one."], "structure": {"cell": {"a": 7.097, "b": 9.95, "c": 3.156}, "sites": [["Zn", "2a", 0, 0, 0], ["Pd", "2b", 0.5, 0, 0], ["Pt", "4f", 0.25, 0.25, 0.5], ["O", "4j", 0, 0.1494, 0.5], ["O", "8p", 0.2108, 0.3719, 0]], "relaxed_in": "r²SCAN", "starting_structure": "a calculated one, made by putting other elements into a structure from the Materials Project or the Crystallography Open Database and relaxing it with the learned potential PET-OMat"}, "values": {"gap_slope_with_pressure_meV_per_GPa": 15.8, "gap_slope_with_log_volume_eV": -3.42, "least_direct_gap_slope_with_log_volume_eV": -3.49, "hydrostatic_bulk_modulus_GPa": 216}, "ground_state": {"method": "r²SCAN", "program": "dft", "energy_above_hull_meV_per_atom": 0, "band_gap_eV": 1.0, "band_gap_with_spin_orbit_eV": 1.01, "magnetic_order": "none"}, "notes_on_the_results": {"notes": ["With 2% less and more volume (steps of 0.02 in ln V), and the shape and atoms relaxed, the pressure changes by +4.53 and −4.13 GPa, which is a bulk modulus of 216 GPa. Each 1% of volume changes a by 0.36%, b by 0.30% and c by 0.34%.", "The r²SCAN gap changes by +70 meV when squeezed and by −67 meV when stretched, so dE/d ln V is −3.42 eV and dE/dP is 15.8 meV per GPa.", "The least direct gap changes by +72 meV when squeezed and by −68 meV when stretched, so its dE/d ln V is −3.49 eV and its dE/dP is 16.1 meV per GPa."]}, "run_times": {"this_property": ["r²SCAN relaxation in a fixed cell, 6 runs (10 atoms, 360 k-points): from 6 s (1 step) to 15 s (4 steps) on 16 vCPUs (AMD EPYC), summing to 58 s.", "r²SCAN single point with band energies, 3 runs (10 atoms): from 14 s (96 k-points, bands at 59 k-points) to 18 s (180 k-points, bands at 60 k-points) on 4 vCPUs (Intel Xeon), summing to 46 s.", "Together these used 19 vCPU-minutes."]}}